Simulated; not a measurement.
{"formula": "Rh2Pd2SbAs", "space_group": "P4mm", "property": "relaxed structure and formation energy", "method": {"name": "r²SCAN", "program": "dft", "known_error": "On compounds other than oxides and halides in our tests, it missed measured formation enthalpies by 0.06 eV per atom and volumes by 1.6% on average. Its competing phases and elements may have used any of our builds. Put on one zero, their energies agreed within 0.13 meV per atom in nine of ten, but about one magnetic run in fifty ended in another state."}, "notes": ["A learned potential took the relaxation's first steps, and DFT finished it. No distortion of lower symmetry was looked for, except any that an order of spins or orbitals brings, so the crystal may be unstable against one.", "The values with spin–orbit coupling rest on a further run, with no atom moved. All the others leave it out.", "The hull is built from a list of measured and predicted phases of these elements, in the same method. Most of those were relaxed by a learned potential and then loosely by DFT, which in a few left the potential's cell as it was.", "In our tests the cohesive energies of 22 transition metals missed by 0.4 eV per atom on average, and a compound carries its elements' errors in proportion.", "The states at the Fermi level are averaged over about 0.1 eV.", "A label such as Pd1 counts that element's sites, in the structure's order.", "Our list of phases has no other structure of this formula, so none was compared."], "caution": "Some of these results are doubtful; see the notes after them.", "values": {"formation_energy_eV_per_atom": -0.47, "energy_above_hull_meV_per_atom": 23, "cohesive_energy_eV_per_atom": 4.55, "band_gap_eV": 0.0, "states_at_fermi_level_per_eV_per_atom": 0.14, "unenhanced_sommerfeld_coefficient_mJ_per_K2_per_mol_of_atoms": 0.33, "density_g_per_cm3": 10.27, "volume_Å3_per_atom": 16.59, "magnetic_order": "none", "formation_energy_with_spin_orbit_eV_per_atom": -0.463, "band_gap_with_spin_orbit_eV": 0.0, "states_at_fermi_level_with_spin_orbit_per_eV_per_atom": 0.14, "dimensions_of_bonding": 3, "is_polar": true, "nearest_neighbours_Å": {"Rh–As": 2.44, "Pd–As": 2.45, "Pd–Sb": 2.54}, "neighbours": {"Rh": "2 As at 2.44 Å, 2 Sb at 2.61 Å, 4 Rh at 2.79 Å and 2 Pd at 2.91 Å", "Pd1": "1 Sb at 2.54 Å, 4 As at 2.88 Å, 4 Rh at 2.91 Å and 4 Pd at 3.29 Å", "Pd2": "1 As at 2.45 Å, 4 Sb at 2.90 Å, 4 Rh at 3.19 Å and 4 Pd at 3.29 Å", "Sb": "5 Pd (1 at 2.54 and 4 at 2.90 Å) and 4 Rh at 2.61 Å", "As": "4 Rh at 2.44 Å and 5 Pd (1 at 2.45 and 4 at 2.88 Å)"}, "shortest_distances_of_other_pairs_Å": {"Sb–Sb": 3.95}, "lowest_mixture_of_other_formulas": [{"formula": "Pd8Sb3", "space_group": "R-3c", "share_of_atoms": 0.458, "formation_energy_eV_per_atom": -0.45, "structure_is_from": "the Materials Project"}, {"formula": "Rh2As", "space_group": "Fm-3m", "share_of_atoms": 0.438, "formation_energy_eV_per_atom": -0.525, "structure_is_from": "the Materials Project"}, {"formula": "RhSbAs", "space_group": "P2_1/c", "share_of_atoms": 0.062, "formation_energy_eV_per_atom": -0.56, "structure_is_from": "the Materials Project"}, {"formula": "RhSb", "space_group": "Pnma", "share_of_atoms": 0.042, "formation_energy_eV_per_atom": -0.524, "structure_is_from": "the Materials Project"}], "energy_above_that_mixture_meV_per_atom": 23}, "structure": {"cell": {"a": 3.946, "c": 6.392}, "sites": [["Rh", "2c", 0.5, 0, 0], ["Pd", "1a", 0, 0, 0.3357], ["Pd", "1b", 0.5, 0.5, 0.6078], ["Sb", "1a", 0, 0, 0.7329], ["As", "1b", 0.5, 0.5, 0.2242]], "relaxed_in": "r²SCAN", "before_relaxation": {"source": "a calculated one from the Open Quantum Materials Database", "space_group": "P4mm", "cell": {"a": 3.972, "c": 6.438}, "sites": [["Rh", "2c", 0.5, 0, 0], ["Pd", "1a", 0, 0, 0.3353], ["Pd", "1b", 0.5, 0.5, 0.6098], ["Sb", "1a", 0, 0, 0.7322], ["As", "1b", 0.5, 0.5, 0.2263]]}}, "notes_on_the_results": {"notes": ["In a separate calculation of its elastic constants at 0 K, a strain lowered the structure's energy, so it came out mechanically unstable. These values are for it undistorted.", "Through its 4 As, Pd1 shares edges with 4 Pd, and corners with 8 Pd (Pd–As–Pd 76 to 151°). Through its 1 As, Pd2 shares corners with 4 Pd (Pd–As–Pd 76°). That count leaves out Rh and Sb.", "The formation energy is relative to fcc Rh, fcc Pd (ferromagnetic in r²SCAN, unlike the real metal; the moments lower that metal by about 10 meV per Pd atom), rhombohedral Sb and black As (not its usual form).", "No lower state came from starting with parallel spins.", "Its electrons could fill whole bands, but these overlap the next by at least 1.57 eV."]}, "run_times": {"relaxation_and_ground_state": ["The learned potential PET-MAD, first guess at the structure, which DFT may not use (6 atoms): 11 s on 4 vCPUs (AMD EPYC).", "r²SCAN single point, 5 runs (6 atoms): from 9 s (384 k-points, light settings) to 17 s (968 k-points) on 4 vCPUs (AMD EPYC), summing to 64 s.", "r²SCAN relaxation (6 atoms, 384 k-points, 5 steps): 18 s on 4 vCPUs (AMD EPYC).", "r²SCAN single point with band energies (6 atoms, 432 k-points, bands at 209 k-points): 26 s on 4 vCPUs (AMD EPYC).", "r²SCAN single point with density of states (6 atoms, 216 k-points, 1,728-point k-mesh for the density of states): 19 s on 4 vCPUs (AMD EPYC).", "r²SCAN+SOC single point with density of states (6 atoms, 216 k-points, 1,728-point k-mesh for the density of states): 18 s on 16 vCPUs (AMD EPYC).", "Together these used 14 vCPU-minutes."]}}